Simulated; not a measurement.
{"series": "A radical breaks one of a surface atom's bonds (the surface: Si(110), with one F on each top Si atom; the site: 1; the bond: to *SiF (a chain bond); the atom's end groups: F₂; the atom's bonds to the solid: 2; the atom that the radical attacks: the reacting one; the earlier steps: 1 × F₂)", "what_changes": "the etchant", "about": "These values are gathered from the members' own records, and the series may have further members that aren't given here. A pair of members is compared in the methods that have both. The methods disagree on it if two put it in opposite orders, each by more than any stated margin, and it's otherwise too close to tell if one is within that margin. Signs are counted likewise. A percentage is null where the mean size is within the margin. Agreement between methods doesn't show that they're right.", "quantities": [{"quantity": "the reaction energy, in eV", "methods_and_checks": [{"for": ["F"], "about": "Plane-wave PAW DFT on slabs in VASP 6.6.1, with no zero-point terms. A learned potential proposed the structures, r²SCAN+rVV10 converged them, and any other method is a single point on those. For five abstractions of H from silanes and germane by H or Br atoms in the gas, whose measured activation energies are 0.03 to 0.22 eV, r²SCAN+rVV10 and HSE06-D3(BJ) gave no barrier, and CCSD(T) on r²SCAN+rVV10's paths was 67% too low, so all missed our mark. The highest step of one atom's removal didn't predict the measured activation energies of eight whole etches of Si and SiO₂, and missed our mark. Three of those, all by halogens or their atoms, had a stage for which no path to a stable product was found, and the other five were off by 0.8 eV on average (about 80%). These checks, and any counts of repeated searches, are from calculations in our DFT code, another code. The quickest 26 of 28 steps that were searched afresh in both codes had the same sort of outcome, though in one a search found only a part of the path. Their r²SCAN+rVV10 barriers and other energies differed by a mean 0.018 eV (under 2%), and by at most 0.05 eV but for two reaction energies (0.13 and 0.28 eV), whose searches probably found different products. The other 2 weren't compared. RPBE has no dispersion term, so can put a state that dispersion binds, as it does a large adsorbed molecule, far too high. The methods' agreement is therefore also counted without it."}, {"for": ["H"], "about": "Plane-wave PAW DFT on slabs in VASP 6.6.1, with no zero-point terms. A learned potential proposed the structures, r²SCAN+rVV10 converged them, and any other method is a single point on those. For five abstractions of H from silanes and germane by H or Br atoms in the gas, whose measured activation energies are 0.03 to 0.22 eV, r²SCAN+rVV10 and HSE06-D3(BJ) gave no barrier, and CCSD(T) on r²SCAN+rVV10's paths was 67% too low, so all missed our mark. The highest step of one atom's removal didn't predict the measured activation energies of eight whole etches of Si and SiO₂, and missed our mark. Three of those, all by halogens or their atoms, had a stage for which no path to a stable product was found, and the other five were off by 0.8 eV on average (about 80%). These checks, and any counts of repeated searches, are from calculations in our DFT code, another code. The quickest 26 of 28 steps that were searched afresh in both codes had the same sort of outcome, though in one a search found only a part of the path. Their r²SCAN+rVV10 barriers and other energies differed by a mean 0.018 eV (under 2%), and by at most 0.05 eV but for two reaction energies (0.13 and 0.28 eV), whose searches probably found different products. The other 2 weren't compared. RPBE has no dispersion term, so can put a state that dispersion binds, as it does a large adsorbed molecule, far too high. The methods' agreement is therefore also counted without it. A value “on a cluster” is a hybrid's on the slab, corrected to the named method on a cluster that is cut from it, and so isn't independent of that hybrid's."}], "members": [{"member": "F", "note": "Its own record lists a doubt. Earlier steps pressed their atoms into a tight place, and the value includes the relief of any strain there.", "r²SCAN+rVV10": -3.95, "HSE06-D3(BJ)": -3.73, "rev-vdW-DF2": -3.97, "RPBE": -3.33}, {"member": "H", "note": "Its own record lists a doubt. Earlier steps pressed their atoms into a tight place, and the value includes the relief of any strain there.", "r²SCAN+rVV10": -1.31, "CCSD(T) on a cluster": -1.26, "HSE06-D3(BJ)": -1.26, "rev-vdW-DF2": -1.35, "RPBE": -1.0, "ωB97M-V on a cluster": -1.28}], "agreement": {"margin": 0.03, "all methods but RPBE and CCSD(T) on a cluster and ωB97M-V on a cluster": {"on_each_member's_sign": {"agree": 2, "disagree": 0}, "on_each_pair's_order": {"agree": 1, "disagree": 0}}, "all methods": {"on_each_member's_sign": {"agree": 2, "disagree": 0}, "on_each_pair's_order": {"agree": 1, "disagree": 0}}, "HSE06-D3(BJ) against r²SCAN+rVV10": {"on_each_member's_sign": {"agree": 2, "disagree": 0}, "on_each_pair's_order": {"agree": 1, "disagree": 0}, "mean_difference": 0.135, "mean_absolute_difference_as_percent_of_the_mean_size": 5.1, "mean_absolute_difference_in_changes_between_members_as_percent_of_their_mean_size": 6.4}, "rev-vdW-DF2 against r²SCAN+rVV10": {"on_each_member's_sign": {"agree": 2, "disagree": 0}, "on_each_pair's_order": {"agree": 1, "disagree": 0}, "mean_difference": -0.03, "mean_absolute_difference_as_percent_of_the_mean_size": 1.1, "mean_absolute_difference_in_changes_between_members_as_percent_of_their_mean_size": 0.8}, "RPBE against r²SCAN+rVV10": {"on_each_member's_sign": {"agree": 2, "disagree": 0}, "on_each_pair's_order": {"agree": 1, "disagree": 0}, "mean_difference": 0.465, "mean_absolute_difference_as_percent_of_the_mean_size": 17.7, "mean_absolute_difference_in_changes_between_members_as_percent_of_their_mean_size": 11.7}}}]}